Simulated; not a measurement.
{"formula": "MgSn(AsO4)2", "space_group": "C2/m", "property": "Mössbauer parameters", "of": {"nucleus": "119Sn"}, "method": {"name": "r²SCAN", "program": "dft", "known_error": "In our tests its isomer shifts missed 27 measured ones by 0.12 mm/s on average, and its splittings were typically a quarter off, and too large for tin(II)."}, "notes": ["The parameters are for atoms at rest. Velocities are for the γ ray of 23.87 keV. The splitting has the sign of eQVzz, for the excited level's tabulated quadrupole moment Q of −132 mb (Stone, IAEA, INDC(NDS)-0833, 2021).", "The isomer shift is against CaSnO₃ or SnO₂, from the density at the nucleus by a straight line that is fitted to the measured shifts of 27 sites. How well it ranks similar crystals hasn't been tested.", "Spin–orbit coupling is left out, which can move the gradients at and beside Sn. In our tests it moved some heavy elements' by next to nothing, and Bi's in Bi₂Se₃ by over half.", "The remaining notes are on the crystal's structure and ground state.", "The gap in r²SCAN is typically 20 to 30% too narrow, by our tests."], "structure": {"cell": {"a": 8.145, "b": 5.498, "c": 6.575, "beta": 91.11}, "sites": [["Mg", "2a", 0, 0, 0], ["Sn", "2c", 0, 0, 0.5], ["As", "4i", 0.35, 0, 0.2505], ["O", "4i", 0.2416, 0, 0.0391], ["O", "4i", 0.246, 0, 0.4702], ["O", "8j", 0.0246, 0.2474, 0.7403]], "relaxed_in": "r²SCAN", "starting_structure": "a calculated one, made by putting other elements into a structure from the Materials Project or the Crystallography Open Database and relaxing it with the learned potential PET-OMat"}, "values": {"sites": {"Sn": {"isomer_shift_mm_per_s": 0.01, "quadrupole_splitting_mm_per_s": 0.7, "Vzz_1e21_V_per_m2": -8.29, "asymmetry": 0.32, "Vzz_axis": "towards a neighbouring O"}}}, "ground_state": {"method": "r²SCAN", "program": "dft", "energy_above_hull_meV_per_atom": 31, "magnetic_order": "none"}, "notes_on_the_results": {"notes": ["By Löwdin's projections, Sn's valence shell holds 0.80 s and 1.41 p electrons, of which the p orbital along the axis of Vzz holds 0.47 electrons, and the two across it 0.47 each on average. These counts move charge from anions to cations, so they compare only between sites with like neighbours, and to about 0.03 electron. In our tests an imbalance of under 0.2 electron followed the gradient poorly. In a few test crystals an s electron was worth about +3.6 mm/s of shift, and a p electron −0.4."]}, "run_times": {"this_property": ["r²SCAN single point with electric field gradients (12 atoms, 288 k-points): 11 s on 4 vCPUs (AMD EPYC).", "r²SCAN single point (12 atoms, 288 k-points): 18 s on 4 vCPUs (AMD EPYC).", "Together these used 1.9 vCPU-minutes."]}}